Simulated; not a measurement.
{"material": "amorphous Si₅₀As₂₀Te₃₀", "nominal_atomic_percent": {"As": 20.0, "Si": 50.0, "Te": 30.0}, "how_its_cells_were_made": "A learned potential (a NEP) cooled 6 melts of about 100 atoms (starting temperature 1200 K) at 0.7 K/ps, under 0.3 GPa, and another, PET-MAD, annealed them. VASP, in r²SCAN+rVV10 without spin, then relaxed each glass's atoms and volume at 0 K. The melts were cooled under a load, which was chosen to bring six trial glasses near their measured densities. So fast a quench leaves more disorder than a real glass has, and the composition may really crystallise or unmix.", "cell": "Number 3 of 6. One cell's values scatter about the glass's.", "atoms_in_the_cell": {"As": 20, "Si": 50, "Te": 30}, "structure": {"method": "A learned potential's quench, last relaxed in r²SCAN+rVV10 by our DFT code.", "cubic_cell_side_angstrom": 14.121, "positions_angstrom": {"As": [[11.95, 8.69, 4.69], [11.93, 3.94, 1.16], [0.06, 4.22, 0.15], [7.96, 12.67, 2.73], [7.07, 7.67, 13.45], [2.38, 2.14, 7.22], [11.24, 2.76, 9.48], [6.77, 0.26, 12.24], [4.25, 5.43, 4.78], [8.09, 5.16, 9.46], [4.03, 12.22, 10.1], [0.05, 5.96, 3.75], [3.11, 13.91, 11.92], [13.02, 0.38, 0.45], [10.82, 9.62, 6.67], [0.91, 1.89, 0.11], [0.01, 1.39, 7.37], [4.93, 0.77, 1.34], [5.8, 1.0, 8.54], [2.9, 3.49, 3.04]], "Si": [[0.73, 3.6, 10.49], [13.87, 11.91, 12.22], [13.43, 4.96, 7.2], [7.5, 11.84, 9.2], [10.53, 0.47, 11.8], [7.31, 9.42, 0.9], [11.96, 11.72, 6.88], [13.71, 10.56, 10.31], [11.76, 6.22, 1.96], [9.74, 13.94, 1.7], [0.2, 8.49, 7.59], [10.49, 5.06, 9.57], [8.02, 12.44, 12.91], [3.39, 11.98, 13.23], [8.43, 8.49, 11.7], [6.88, 0.7, 2.77], [10.57, 11.14, 10.89], [0.01, 9.51, 5.45], [7.99, 5.09, 7.07], [8.53, 1.56, 11.23], [11.94, 2.28, 11.75], [8.31, 10.81, 11.2], [6.08, 13.42, 10.15], [13.43, 3.19, 8.71], [11.64, 11.44, 12.99], [9.61, 9.17, 1.41], [10.75, 7.97, 12.0], [8.1, 1.44, 8.81], [3.88, 0.32, 3.44], [0.1, 1.89, 11.98], [12.88, 12.32, 8.94], [4.72, 12.48, 0.97], [11.78, 9.23, 10.32], [12.07, 8.35, 8.21], [1.19, 6.38, 7.23], [0.55, 13.8, 8.92], [2.07, 6.57, 5.07], [0.82, 13.88, 11.28], [4.78, 6.4, 2.62], [2.73, 3.42, 9.26], [10.16, 13.17, 13.62], [11.29, 9.25, 13.88], [10.95, 13.21, 9.94], [11.45, 6.15, 7.72], [11.07, 4.03, 13.04], [11.52, 5.8, 11.57], [6.93, 11.73, 0.73], [4.2, 3.16, 1.01], [1.34, 4.97, 2.02], [9.14, 13.43, 8.45]], "Te": [[9.84, 6.22, 5.78], [8.82, 2.15, 2.16], [9.31, 6.65, 1.51], [14.04, 6.04, 10.97], [13.3, 3.81, 4.95], [5.75, 10.85, 7.79], [2.22, 8.99, 4.39], [5.92, 8.69, 2.93], [14.05, 12.0, 5.48], [1.69, 9.71, 9.21], [4.79, 10.29, 11.98], [10.24, 13.45, 6.15], [1.58, 1.29, 3.6], [3.9, 11.94, 3.31], [10.41, 10.45, 3.4], [3.23, 5.83, 8.64], [8.76, 2.7, 6.69], [2.87, 13.67, 7.83], [4.87, 2.68, 10.39], [6.24, 4.55, 1.63], [11.99, 0.33, 2.9], [6.33, 6.7, 5.94], [1.27, 10.79, 13.97], [8.55, 3.71, 12.66], [3.24, 3.83, 13.02], [7.69, 7.76, 9.4], [13.21, 8.08, 0.92], [13.88, 12.46, 1.84], [5.68, 1.32, 4.92], [2.78, 6.9, 1.17]]}}, "density": {"method": "The volume that VASP's r²SCAN+rVV10 gave after the learned potential's quench.", "known_error": "It was about 4% under the measured density in 32 chalcogenide glasses and films.", "g_per_cm3": 3.97}, "thermal_conductivity": {"method": "Calculated by the harmonic theory of Allen and Feldman, in r²SCAN+rVV10 without spin, by our plane-wave PAW DFT code. That relaxed the cell's atoms again at its volume, to 0.003 eV/Å, and found its force constants by perturbation theory, at 300 eV and Γ. They were interpolated to 4×4×4 wavevectors. The long-ranged forces of the Born charges are left out in this cell, where the filled and empty levels at that k-point, which may be a defect's, lie within 0.5 eV, and the levels there are smeared by 0.05 eV. A mode's diffusivity sums its couplings to the others by the heat flux, and we gave that sum's delta function a Gaussian's standard deviation of 0.58 meV, which is four spacings of the lower half of the modes. The modes have Bose–Einstein statistics, and the structure is frozen at every temperature. Anharmonicity, the long free paths of sound waves, any electrons' heat and a film's interfaces are left out.", "known_error": "It usually reads low, and it failed its check on changes. For about 35 chalcogenide glasses and films at room temperature, it gave a median of about 0.75 of the measured value, and 0.6 to 1.15 for eight in ten. Most bulk selenides read about 0.7, as did Ge₂Sb₂Te₅, the best-measured film, while one laboratory's films and two Te-rich glasses mostly read high. It followed the changes among bulk Ge–Ga–Se glasses, but among like tellurides it did worse than assuming none. Other temperatures are unchecked, and many such glasses soften or crystallise below 600 K.", "at_300_k_w_per_m_k": 0.16, "along_x_y_and_z_at_300_k_w_per_m_k": [0.171, 0.181, 0.128], "by_temperature_w_per_m_k": {"100 K": 0.132, "150 K": 0.146, "200 K": 0.153, "250 K": 0.157, "300 K": 0.16, "400 K": 0.163, "500 K": 0.164, "600 K": 0.165}}, "run_times": ["r²SCAN+rVV10 relaxation, perturbation theory and Allen–Feldman sums in our DFT code (100 atoms): 594 s on 16 vCPUs (AMD EPYC)."]}